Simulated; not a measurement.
{"material": "amorphous Al₅₁Si₃₆B₁₃ oxide", "family": "silicate glasses and oxynitrides", "design": {"base": "Al", "second": "Si", "second_percent": 36, "third": "B", "third_percent": 13, "fourth": null, "fourth_percent": 0, "nitrogen": 0}, "nominal_atomic_percent": {"Al": 19.03, "B": 4.85, "O": 62.69, "Si": 13.43}, "method": "One cell of this glass, which learned potentials quenched from the melt and DFT then relaxed. One cell's values scatter about the glass's. Springs kept the hot anions from pairing. So fast a quench leaves more disorder than a real glass has, and the composition may really crystallise or unmix. VASP then calculated the cells in r²SCAN+rVV10 at one k-point, without spin. A cell counts as relaxed if no force is over 0.15 eV/Å. A learned potential proposes how the ions follow a strain or a field, and directions in which it slides are pinned. That can leave one cell's modulus a fifth too high. The moduli are Voigt's averages, an upper bound. Neighbours are counted within 1.32 times the cation's usual distance to its three nearest anions, and their means are over the cations. The mean bond length averages each kind of bond's median. The formation energy is from the elements' crystals and molecules, whose runs had their own cutoff and k-meshes, with no correction. The electrons' responses are plain r²SCAN's. The spectrum is of independent electrons on a finer mesh, with the empty bands raised by HSE06's shift. Tauc's line is fitted where α is 30,000 to 200,000 per cm, and no gap is given where it ends well below the cells' lowest transitions. The index is at 633 nm, from ε∞ in a finite field, with that spectrum's dispersion.", "check_against_measurements": {"summary": "Against measurements on dense films and bulk glasses of oxides and oxynitrides, this method's mean error, and its root-mean-square error in a change, were: density 1% low and 5% (45 cases); Young's modulus 18% low and 21% (29 cases); index 1% high and 3% (34 cases); dielectric constant κ 3% low and 37% (76 cases); Tauc gap 13% low and 23% (31 cases, and 1 with no value). Over amorphous materials of all sorts, they were 1% high and 2% for 50 bond lengths, and 1% high and 13% for 53 coordination numbers. No formation energy or thermal conductivity was compared.", "properties": {"density": {"bar": "met", "least_change_taken_as_resolved": "12%"}, "Young's modulus": {"bar": "missed, with an error in a change of 21% (23% among films), against a bar of 11% and 64% for predicting no change", "least_change_taken_as_resolved": "26%"}, "refractive index": {"bar": "missed, with an error in a change of 4.1% among films, against a bar of 3.5% and 19% for predicting no change", "least_change_taken_as_resolved": "7%"}, "dielectric constant κ": {"bar": "missed, with an error in a change of 37% (45% among films), against a bar of 15% and 90% for predicting no change", "least_change_taken_as_resolved": "57%"}, "Tauc gap": {"bar": "missed, with an error in a change of 23%, against a bar of 9% and 39% for predicting no change", "least_change_taken_as_resolved": "26%"}, "mean bond length": {"bar": "missed, with an error in a change of 2.7% among films, against a bar of 2% and 22% for predicting no change", "least_change_taken_as_resolved": "4%"}, "mean coordination number": {"bar": "missed, with an error in a change of 13% (15% among films), against a bar of 10% and 69% for predicting no change", "least_change_taken_as_resolved": "17%"}}}, "atoms_in_the_cell": {"Al": 19, "B": 5, "O": 62, "Si": 13}, "density_g_per_cm3": 2.513, "youngs_modulus_gpa": 75.651, "mean_coordination": 4.0, "mean_bond_length_angstrom": 1.682, "formation_energy_ev_per_atom": -2.999, "static_dielectric_constant": 5.57, "refractive_index": 1.549, "tauc_gap_ev": 6.134, "bulk_modulus_gpa": 56.415, "shear_modulus_gpa": 29.632, "electronic_dielectric_constant": 2.369, "hse06_gap_between_levels_at_gamma_ev": 5.79, "failures": [], "structure_from_the_learned_potential": {"cubic_cell_side_angstrom": 10.836, "positions_angstrom": {"Al": [[10.663, 0.099, 1.542], [2.08, 4.188, 8.951], [10.035, 4.136, 0.205], [5.384, 3.639, 4.149], [7.876, 2.265, 5.2], [4.804, 2.862, 1.193], [9.933, 6.941, 5.145], [9.061, 0.235, 7.231], [3.248, 9.586, 9.152], [6.047, 0.437, 7.167], [8.401, 0.161, 0.052], [7.411, 1.347, 2.616], [3.463, 6.501, 7.298], [5.111, 4.507, 9.334], [1.021, 0.284, 7.013], [10.263, 1.587, 9.636], [4.639, 5.491, 1.652], [5.314, 6.864, 4.478], [0.405, 8.493, 3.062]], "B": [[0.531, 8.531, 6.242], [1.879, 5.966, 0.484], [2.908, 6.97, 2.682], [2.348, 1.544, 2.195], [6.076, 10.427, 9.779]], "O": [[8.885, 1.363, 4.06], [6.133, 5.239, 4.639], [6.579, 2.282, 1.068], [8.06, 3.865, 5.777], [3.754, 8.199, 8.026], [6.128, 8.306, 4.146], [0.878, 6.867, 0.491], [4.752, 10.134, 9.728], [6.527, 10.774, 3.107], [0.186, 9.114, 1.315], [0.291, 8.325, 4.921], [2.185, 6.196, 6.217], [2.319, 1.692, 3.614], [8.23, 6.626, 5.419], [1.31, 9.415, 6.828], [7.637, 1.057, 6.492], [7.065, 7.761, 10.417], [6.152, 3.071, 9.419], [2.25, 1.547, 6.337], [10.108, 7.037, 3.235], [8.95, 9.522, 7.926], [4.764, 1.563, 7.325], [10.556, 8.33, 9.574], [3.654, 5.159, 8.433], [10.622, 5.409, 5.428], [0.11, 3.086, 10.059], [10.496, 7.675, 6.953], [2.153, 8.962, 10.303], [7.646, 8.615, 2.054], [4.134, 3.013, 5.125], [6.454, 8.123, 7.932], [6.24, 5.722, 8.91], [4.802, 3.994, 2.575], [2.057, 7.911, 2.962], [4.777, 7.121, 6.163], [10.196, 0.101, 10.582], [2.51, 0.174, 8.291], [2.921, 2.68, 8.836], [6.688, 2.492, 3.898], [3.495, 1.81, 1.503], [8.635, 6.893, 8.542], [10.492, 4.766, 1.723], [1.223, 1.121, 1.578], [8.416, 1.688, 9.896], [4.009, 6.504, 3.353], [6.812, 10.387, 0.092], [1.913, 4.937, 10.509], [10.245, 0.12, 5.84], [8.329, 4.033, 10.828], [8.841, 0.707, 1.677], [10.714, 10.304, 3.305], [8.452, 4.985, 3.388], [8.456, 9.578, 4.397], [5.994, 6.54, 1.63], [0.973, 4.409, 7.653], [4.637, 4.378, 0.204], [10.509, 1.026, 8.006], [5.255, 9.887, 6.434], [2.924, 6.184, 1.442], [6.747, 0.015, 8.667], [8.632, 6.443, 1.158], [1.651, 3.774, 5.132]], "Si": [[1.125, 4.95, 6.141], [9.449, 5.794, 2.391], [7.111, 9.326, 3.424], [2.623, 2.529, 4.946], [5.149, 8.462, 7.096], [7.075, 7.05, 8.968], [3.264, 1.553, 7.781], [9.58, 10.749, 4.365], [7.278, 7.345, 1.121], [7.338, 2.832, 10.452], [0.759, 8.394, 10.793], [7.821, 5.178, 4.887], [9.63, 8.131, 8.293]]}}, "structure_relaxed_by_dft": {"cubic_cell_side_angstrom": 10.833, "positions_angstrom": {"Al": [[10.66, 0.1, 1.54], [2.086, 4.183, 8.945], [10.039, 4.12, 0.223], [5.382, 3.646, 4.152], [7.872, 2.273, 5.204], [4.81, 2.874, 1.192], [9.928, 6.947, 5.15], [9.066, 0.229, 7.23], [3.236, 9.579, 9.136], [6.054, 0.432, 7.162], [8.392, 0.166, 0.059], [7.408, 1.361, 2.615], [3.457, 6.499, 7.291], [5.107, 4.504, 9.329], [1.025, 0.29, 7.005], [10.263, 1.578, 9.636], [4.644, 5.495, 1.652], [5.315, 6.866, 4.482], [0.399, 8.495, 3.071]], "B": [[0.547, 8.528, 6.243], [1.887, 5.959, 0.482], [2.907, 6.965, 2.683], [2.351, 1.549, 2.194], [6.07, 10.416, 9.779]], "O": [[8.886, 1.377, 4.065], [6.128, 5.245, 4.638], [6.583, 2.292, 1.069], [8.044, 3.872, 5.792], [3.74, 8.193, 8.019], [6.127, 8.305, 4.141], [0.881, 6.86, 0.484], [4.746, 10.11, 9.715], [6.528, 10.781, 3.105], [0.181, 9.108, 1.319], [0.281, 8.334, 4.922], [2.17, 6.199, 6.218], [2.318, 1.693, 3.615], [8.224, 6.642, 5.425], [1.326, 9.42, 6.818], [7.646, 1.053, 6.488], [7.097, 7.769, 10.408], [6.148, 3.067, 9.412], [2.253, 1.552, 6.333], [10.1, 7.04, 3.243], [8.951, 9.502, 7.894], [4.773, 1.557, 7.315], [10.524, 8.313, 9.582], [3.655, 5.155, 8.419], [10.605, 5.409, 5.429], [0.11, 3.074, 10.07], [10.516, 7.659, 6.958], [2.129, 8.96, 10.277], [7.658, 8.613, 2.058], [4.126, 3.036, 5.133], [6.442, 8.113, 7.933], [6.24, 5.717, 8.925], [4.808, 3.999, 2.575], [2.04, 7.892, 2.967], [4.771, 7.115, 6.162], [10.187, 0.093, 10.582], [2.514, 0.174, 8.279], [2.929, 2.677, 8.834], [6.683, 2.495, 3.903], [3.504, 1.825, 1.511], [8.629, 6.871, 8.512], [10.493, 4.748, 1.743], [1.224, 1.12, 1.577], [8.416, 1.689, 9.899], [4.016, 6.505, 3.353], [6.801, 10.387, 0.101], [1.917, 4.934, 10.496], [10.254, 0.121, 5.839], [8.334, 4.038, 10.827], [8.839, 0.72, 1.681], [10.705, 10.304, 3.299], [8.442, 4.991, 3.397], [8.45, 9.584, 4.404], [6.004, 6.538, 1.616], [0.972, 4.391, 7.649], [4.641, 4.384, 0.204], [10.511, 1.017, 8.008], [5.257, 9.883, 6.427], [2.93, 6.177, 1.441], [6.748, 0.005, 8.663], [8.644, 6.44, 1.158], [1.637, 3.776, 5.121]], "Si": [[1.114, 4.946, 6.14], [9.451, 5.79, 2.4], [7.109, 9.329, 3.423], [2.617, 2.533, 4.946], [5.142, 8.459, 7.094], [7.079, 7.045, 8.964], [3.271, 1.552, 7.774], [9.578, 10.755, 4.366], [7.292, 7.345, 1.117], [7.339, 2.839, 10.447], [0.742, 8.388, 10.789], [7.814, 5.19, 4.898], [9.624, 8.113, 8.281]]}}, "run_times": ["melt and quench on the learned potential PET-MAD-S 1.6 (with VASP's single points, to correct its pressure), 6 runs (99 to 102 atoms): 13,085 to 13,362 s each on 4 vCPUs (AMD EPYC).", "r²SCAN+rVV10 relaxation in VASP, 6 runs (99 to 102 atoms): 189 to 662 s each on 16 vCPUs (AMD EPYC, Intel Xeon).", "r²SCAN response to a field in VASP, 4 runs (99 to 102 atoms): 517 to 1,434 s each on 16 vCPUs (AMD EPYC, Intel Xeon).", "r²SCAN+rVV10 force constants in VASP, 4 runs (99 to 102 atoms): 348 to 772 s each on 16 vCPUs (AMD EPYC, Intel Xeon).", "r²SCAN+rVV10 elastic constants in VASP, 6 runs (99 to 102 atoms): 638 to 885 s each on 16 vCPUs (AMD EPYC, Intel Xeon).", "HSE06 levels in VASP, 4 runs (99 to 102 atoms): 120 to 192 s each on 16 vCPUs (AMD EPYC).", "r²SCAN optical spectrum in VASP, 4 runs (99 to 102 atoms): 402 to 1,094 s each on 16 vCPUs (AMD EPYC, Intel Xeon).", "r²SCAN response to a field in VASP (again, by damped steps, as the Born charges had missed their sum rule), 2 runs (99 to 102 atoms): 1,635 to 2,308 s each on 16 vCPUs (AMD EPYC)."]}